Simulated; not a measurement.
{"formula": "Cs(UO2)2(C2O4)2(OH)·H2O", "space_group": "P2_1/m", "property": "band gap", "method": {"name": "HSE06, without phonons or spin–orbit coupling, but for the values that name the coupling", "program": "dft", "known_error": ""}, "notes": ["The change that spin–orbit coupling makes to the gap is from HSE06 made self-consistent with it.", "Coordinates of k are in the reciprocal axes of the conventional cell."], "caution": "The crystal's structure or ground state is in some doubt; see the notes after the results.", "values": {"band_gap_eV": 4.28, "gap_type": "direct", "valence_top_at": "Γ", "conduction_bottom_at": "Γ", "least_direct_gap_eV": 4.28, "band_gap_with_spin_orbit_eV": 3.99, "least_direct_gap_with_spin_orbit_eV": 3.99}, "structure": {"cell": {"a": 5.544, "b": 13.851, "c": 9.503, "beta": 97.91}, "sites": [["Cs", "2e", 0.0686, 0.25, 0.1418], ["U", "4f", 0.2831, 0.5891, 0.2619], ["H", "2e", 0.4416, 0.25, 0.6411], ["H", "4f", 0.3333, 0.6956, 0.623], ["C", "4f", 0.0164, 0.5474, 0.5414], ["C", "4f", 0.4648, 0.0508, 0.0216], ["O", "2e", 0.5965, 0.25, 0.3217], ["O", "2e", 0.603, 0.25, 0.6943], ["O", "4f", -0.0033, 0.1245, 0.8379], ["O", "4f", 0.0692, 0.0517, 0.3439], ["O", "4f", 0.1277, 0.6136, 0.4863], ["O", "4f", 0.3412, 0.0558, 0.1221], ["O", "4f", 0.433, 0.0578, 0.6391], ["O", "4f", 0.4626, 0.6197, 0.0472]], "relaxed_in": "r²SCAN+U (U = 1 eV on uranium)", "starting_structure": "a calculated one from the Materials Project"}, "ground_state": {"method": "r²SCAN+U", "program": "dft", "energy_above_hull_meV_per_atom": 64, "band_gap_eV": 2.76, "band_gap_with_spin_orbit_eV": 2.41, "magnetic_order": "none"}, "notes_on_the_results": {"notes": ["The conduction bands are as low at the zone-boundary point k = (0.5, 0, 0), to within 0.01 eV.", "A uranyl group also absorbs light from about 2.5 eV (Skrodzki et al., 2018, Sci. Rep. 8, 11629), by an excitation within the group, which a band gap leaves out.", "The remaining notes are on the crystal's structure and ground state.", "The ground state's band edges weren't searched for again with spin–orbit coupling, so its gap with that may be too wide."]}, "run_times": {"this_property": ["HSE06 single point with band energies, 2 runs (48 atoms, 20 k-points): 9.4 min (bands at 6 k-points) and 9.6 min (bands at 7 k-points) on 32 vCPUs (Intel Xeon).", "HSE06 single point with band energies (48 atoms, 6 k-points, bands at 7 k-points): 7.6 min on 16 vCPUs (Intel Xeon).", "r²SCAN single point, 2 runs (48 atoms): 19 s (20 k-points) and 47 s (56 k-points) on 16 vCPUs (Intel Xeon).", "r²SCAN single point with band energies, 2 runs (48 atoms, 20 k-points): 47 s (bands at 36 k-points) and 61 s (bands at 64 k-points) on 16 vCPUs.", "r²SCAN+SOC single point with band energies (48 atoms, 8 k-points, with a search for the band edges over many further k-points): 42 s on 16 vCPUs (Intel Xeon).", "HSE06+SOC single point with band energies (48 atoms, 6 k-points, bands at 2 k-points): 16 min on 32 vCPUs (Intel Xeon).", "Together these used 22 vCPU-hours.", "Of these, the runs added for a hybrid functional (methods run: HSE06) used 5.0 vCPU-hours.", "Of these, the runs added for HSE06 with spin–orbit coupling (methods run: r²SCAN, HSE06, r²SCAN+SOC, HSE06+SOC) used 17 vCPU-hours.", "A calculation may also rest on runs that weren't added for it."]}}